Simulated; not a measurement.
{"step": "Co(iPr-amd)2* → Co(CH3CH(CH3)NC(CH3)NC(CH3)CH3)(iPr-amd)* + H*", "covered_by": "CH3*, 4 in the cell, or 2.6 a nm²", "abbreviations": {"iPr-amd": "N,N'-diisopropylacetamidinate, C8H17N2"}, "face": "CoSi(100)", "about": "Part of a network of reactions for the thermal atomic layer deposition of CoSi on itself. The slab was cut from the crystal at rev-vdW-DF2's lattice (a = 4.419 Å), and is 7.5 Å thick, with its lowest 50% of atoms held and Co and Si outermost. In rev-vdW-DF2 it had the lowest surface energy, by only 1 to 3%, of 29 endings of 6 low-index faces that aren't polar, each in its smallest cell, at chemical potentials midway between those of the film's equilibria with its two neighbouring solids. In rev-vdW-DF2's tests of this slab with Cl, CO and an adatom, a finer k-mesh than the energies' moved an energy of adsorption by up to 0.008 eV (0.5%), a wider cell (where the site was the same) by 0.005 eV (0.3%), and more held layers by 0.01 eV (0.7%), where the percentages are of those energies' mean size. The clean slab has no moment in rev-vdW-DF2, but r²SCAN+rVV10 has a magnetic state that is 20 meV an atom lower, which isn't used.", "method": "Plane-wave PAW DFT in our DFT code. rev-vdW-DF2 made the structures and vibrations, from starts that learned potentials proposed, and r²SCAN+rVV10, optB88-vdW and RPBE are single points on those structures. optB88-vdW is close kin to rev-vdW-DF2, so their agreement shows little. RPBE has no dispersion, so it binds large fragments too weakly, to the slab and to each other. A star marks what is adsorbed. Energies are electronic, with no zero-point energy unless they say so. PET-MAD ran with D3 dispersion. The slab is Co64Si64, with its lowest 64 atoms held, in a cell of 1.56 nm² by 27.5 Å, with a dipole correction. Its k-mesh is 2×2 shifted for structures and 2×2 shifted for energies, which are extrapolated from a Gaussian smearing of 0.2 eV. Each energy had a search for lower electronic states. rev-vdW-DF2's also tested for a magnet, and the other methods have spin only where it found one. In a bond or a structure the slab's atoms are marked (s) and the layer's (l), and z is from the slab's highest atom under the layer alone. Atoms count as bonded within 1.22 times the sum of their covalent radii plus 0.1 Å, and hollows of different stacking aren't told apart. Wavenumbers are with the slab held still, so by the reduced mass the stretch of a bond to one of its atoms is too low, by up to about half where that atom is much the lighter. The layer is held still too, so the stretch of a heavy atom's bond to one of its light atoms can be several times too low. The layer's copies are spectators, and whatever the equation names is added to them. Every structure has that same count, which stay whole on the slab but are arranged anew, and its energy is taken against the layer alone, as its own search arranged it, which needn't be the lowest way. What is added can squeeze the spectators into the rest of a small cell, which can cost more than on a wide face at this coverage. Only a metal atom that is added, bare or in a complex, may bond to spectators, and not if one of its ligands is their like. Any other bond to one counts as another species, and so as another step. Whether such a layer would form, or last at a process's temperature, isn't tested here. Each reactant and product is at its lowest found, in a cell of its own with the whole layer. But Co(iPr-amd)2* was sought by landing the free molecule, so a lower form may lie behind a barrier. A path may pass through such a form, and the values still count from the given one.", "the_layer_alone_in_rev-vdW-DF2": {"copies_by_their_bonds": {"C to 1 Co and 1 Si; H to 1 Co": 4}}, "search": "The learned potential PET-MAD began 18 scans and 40 guesses with the bonds half made, tried tops in 96 further arrangements of the spectators, and refined the lowest. Another search began from a low pose of Co(iPr-amd)2* that DFT had relaxed, and DFT also tried pulling that apart. DFT tried only the lowest few paths, and a lower one may exist. Moves between sites, of the spectators too, are taken to be faster than the step.", "known_errors": ["Against 15 barriers of small molecules on Ru, Rh, Ir and NiAl, derived from measurements (three are those of functionals that match molecular beams, one of them RPBE), the mean absolute error was 0.41 eV (46% of the mean size) in rev-vdW-DF2, 0.50 (55%) in r²SCAN+rVV10, 0.35 (39%) in optB88-vdW and 0.16 (18%) in RPBE. On average rev-vdW-DF2 put the 7 from the gas 0.56 eV (77%) too low, the 5 splittings on the surface 0.29 eV (31%) too low and the 3 recombinations 0.28 eV (22%) too high. In rev-vdW-DF2, 29 differences between them of over 0.2 eV (0.87 on average) were 58% off, and 86% had the right sign. So rev-vdW-DF2 missed our pass mark (0.2 eV and 25%, with differences under 50% off and 85% right in sign). RPBE met it. Trends between faces are barely tested. No measured case had a halogen, a precursor or a large ligand, or was on Mo or a silicide.", "In all 26 whole reactions that were checked against tabulated enthalpies (of metal halides, carbonyls and RuO₄), all four methods put the way from the gaseous precursor to the film too far uphill, by a mean 1.6 to 1.9 eV a molecule (47% to 57% of the mean size). Their spread doesn't show this error, and how it's shared among the steps is unknown.", "That check is of clean faces. Among spectators only two values were checked, water's binding among O on Ru and CO's barrier to burning among O on Rh (with 0.44 of a layer, against the measured 0.5), and the mean absolute error was 0.18 eV (20% of the mean size) in rev-vdW-DF2, 0.33 (37%) in r²SCAN+rVV10, 0.18 (21%) in optB88-vdW and 0.27 (30%) in RPBE. These are too few for a pass.", "A lower arrangement may exist. A fragment that is no step's reactant has seldom had such a start.", "Of 161 random states and tops on covered faces, a search twice as long from another seed found one lower by over 0.1 eV for 29 (18%), by 1.12 eV at most, and only a higher one for 25. It found one for 1 of the 2 that had none.", "In 14 random cases with no spin in the narrower cells, VASP's r²SCAN+rVV10 gave the saddles' heights over their two ends within 0.008 eV of this program's on average (1.0% of their mean size), and 0.04 eV at worst."], "outcome": "The top is a saddle that was converged on DFT's forces, with a negative curvature along its mode. DFT relaxations from its two sides gave the structures before and after it. Those could stop at 0.05 eV/Å, so either may be a shelf and no true minimum.", "top_above_the_reactants_eV": {"covered": {"rev-vdW-DF2": 1.0, "r²SCAN+rVV10": 1.17, "optB88-vdW": 0.97, "RPBE": 0.72, "range": "0.45 eV, 47% of their mean size (0.20 eV without RPBE)"}, "clean": {"rev-vdW-DF2": 0.78, "r²SCAN+rVV10": 0.84, "optB88-vdW": 0.83, "RPBE": 0.84}}, "top_above_the_free_molecule_eV": {"covered": {"rev-vdW-DF2": -2.29, "r²SCAN+rVV10": -1.59, "optB88-vdW": -2.58, "RPBE": 2.0, "range": "4.58 eV, 217% of their mean size (0.99 eV without RPBE)", "signs": "differ, but only by RPBE's"}, "clean": {"rev-vdW-DF2": -3.57, "r²SCAN+rVV10": -3.15, "optB88-vdW": -3.6, "RPBE": 0.58}}, "rise_of_the_top_from_the_clean_face_eV": {"rev-vdW-DF2": 1.29, "r²SCAN+rVV10": 1.56, "optB88-vdW": 1.02, "RPBE": 1.42, "range": "0.54 eV, 41% of their mean size (0.54 eV without RPBE)", "signs": "agree"}, "entrance": "PET-MAD pressed the molecule through the layer onto the slab and lifted it off in several ways, and DFT relaxed only the highest point of the lowest one or two, with the height of its centre held and springs that keep its bonds from stretching far, which can raise it. A point whose layer then moved by over 0.8 Å is passed over, so the easiest way in may be lower. It lay 2.1 Å from the slab, and at -0.81 eV against the free molecule in rev-vdW-DF2. So no clear barrier over the gas was seen, but the potential may hide one further in. The layer moved by up to 0.3 Å in that relaxation, so a point further in may lie higher.", "rates": {"about": "By transition-state theory, at kT/h over the highest in free energy of the top and the two sides, with no tunnelling, diffusion or count of equivalent paths. Where two fragments meet, a constant is per site, and is to be multiplied by both coverages. The adsorbate's atoms vibrate harmonically on a rigid slab, with imaginary modes and those under 50 cm⁻¹ raised to that, which understates the entropy of what is loosely bound. They leave out the layer's own vibrations and the entropy of its arrangements. The products apart have no energy here, so no rise to them is counted.", "°C": [200, 300, 400], "forward": {"rev-vdW-DF2_zero_point_change_to_the_top_eV": -0.2, "rev-vdW-DF2_prefactor_over_the_top_at_300_°C_per_s": "2.3e+13", "log10_rate_constant_per_s": {"rev-vdW-DF2": [4.8, 6.4, 7.5], "r²SCAN+rVV10": [3.0, 4.9, 6.2], "optB88-vdW": [5.0, 6.6, 7.7], "RPBE": [7.8, 8.8, 9.6], "range": [4.8, 3.9, 3.4], "range_without_RPBE": [2.0, 1.7, 1.5]}}, "from_the_gas": {"about": "Of an ideal gas that is trapped at every collision, and then either leaves or takes this step, on 15 sites a nm². It assumes a free way to where the path begins, which may be a ready hole in the layer, so the real chance may be orders of magnitude lower.", "collisions_per_site_and_s_at_10_Pa": [4400.0, 4000.0, 3700.0], "log10_chance_per_collision_if_the_way_in_is_free": {"rev-vdW-DF2": [0.0, 0.0, 0.0], "r²SCAN+rVV10": [0.0, 0.0, 0.0], "optB88-vdW": [0.0, 0.0, 0.0], "RPBE": [-30.4, -26.7, -24.2], "range": [30.4, 26.7, 24.2], "range_without_RPBE": [0.0, 0.0, 0.0]}}}, "in_rev-vdW-DF2": {"apart": {"Co(iPr-amd)2*": "Co to 3 Co and 2 Si; N to 1 Si; N to 1 Co (×2)"}, "along_the_path": {"before": {"eV_against_the_top_on_the_structures_mesh": -0.42, "parting_C35–H36_Å": 1.16, "bonded": "Co to 3 Co and 2 Si; N to 1 Si; N to 1 Co"}, "top": {"eV_against_the_top_on_the_structures_mesh": 0.0, "parting_C35–H36_Å": 1.79, "bonded": "Co to 3 Co and 2 Si; N to 1 Si; N to 1 Co; H to 1 Co"}, "after": {"eV_against_the_top_on_the_structures_mesh": -0.13, "parting_C35–H36_Å": 2.63, "bonded": "Co to 3 Co and 2 Si; N to 1 Si; N to 1 Co; H to 1 Co"}}, "at_the_top": {"bonds_to_the_slab_Å": {"Co1–Si(s)": [2.25, 2.31], "Co1–Co(s)": [2.67, 2.71, 2.74], "N7–Si(s)": [1.88], "N18–Co(s)": [1.98], "H36–Co(s)": [1.57]}, "own_bonds_Å": {"C2–C6": 1.51, "C6–N7": 1.33, "N7–C8": 1.49, "C8–C10": 1.53, "C8–C14": 1.53, "Co1–N18": 2.3, "C6–N18": 1.37, "N18–C19": 1.51, "C19–C21": 1.51, "C19–C25": 1.53, "C29–C33": 1.51, "Co1–N34": 2.22, "C33–N34": 1.37, "N34–C35": 1.34, "C35–C37": 1.49, "C35–C41": 1.51, "Co1–N45": 2.03, "C33–N45": 1.31, "N45–C46": 1.48, "C46–C48": 1.54, "C46–C52": 1.53}, "bader_charge_e": -0.81, "bader_charges_e": {"Co1": 0.28, "C2": 0.02, "C6": 0.95, "N7": -1.36, "C8": 0.31, "C10": 0.01, "C14": 0.03, "N18": -1.03, "C19": 0.31, "C21": 0.01, "C25": 0.01, "C29": 0.01, "C33": 0.99, "N34": -1.18, "C35": 0.54, "C37": 0.02, "C41": 0.03, "N45": -1.1, "C46": 0.33, "C48": 0.02, "C52": 0.01}, "work_function_eV": {"the_layer_alone": 4.27, "with_it": 3.18}, "moment_of_the_cell_μB": 1.09, "wavenumbers_cm-1": "205i 52 60 68 78 86 92 97 113 116 125 129 137 139 145 159 164 168 177 191 196 201 203 209 218 227 239 242 253 257 271 279 282 295 307 313 321 341 353 359 371 391 396 412 432 447 452 473 492 511 523 569 588 593 629 671 675 758 772 783 811 864 866 885 899 904 909 911 929 934 935 936 955 972 986 991 996 1000 1015 1063 1081 1090 1103 1112 1119 1123 1147 1151 1165 1227 1273 1283 1289 1295 1302 1314 1330 1331 1336 1338 1339 1343 1344 1346 1350 1352 1358 1361 1364 1395 1399 1407 1411 1415 1421 1422 1424 1426 1429 1430 1432 1438 1440 1442 1443 1452 1453 1458 1462 1479 1527 1546 2846 2869 2909 2913 2916 2919 2928 2931 2936 2941 2948 2956 2965 2969 2981 2982 2996 3000 3001 3006 3012 3014 3017 3024 3024 3026 3028 3031 3036 3057 3064 3082 3088", "to_the_nearest_spectators_Å": ["H43–H(l) 2.03", "H23–H(l) 2.18", "H15–H(l) 2.21"], "structure_Å": "Co1 0.00 0.00 1.23; C2 -1.16 -2.12 4.08; H3 -0.54 -1.24 4.28; H4 -2.03 -2.09 4.76; H5 -0.56 -3.00 4.33; C6 -1.55 -2.13 2.62; N7 -1.46 -3.27 1.92; C8 -1.56 -4.61 2.56; H9 -1.91 -5.24 1.72; C10 -0.26 -5.25 3.04; H11 0.16 -4.79 3.95; H12 0.51 -5.23 2.25; H13 -0.46 -6.31 3.26; C14 -2.66 -4.69 3.62; H15 -2.89 -5.75 3.81; H16 -3.58 -4.21 3.26; H17 -2.37 -4.24 4.58; N18 -1.94 -0.97 2.01; C19 -2.68 -0.09 2.99; H20 -2.08 -0.04 3.91; C21 -2.89 1.35 2.54; H22 -1.97 1.77 2.12; H23 -3.67 1.44 1.78; H24 -3.20 1.95 3.41; C25 -4.04 -0.72 3.32; H26 -4.66 -0.78 2.41; H27 -3.95 -1.74 3.72; H28 -4.58 -0.10 4.06; C29 1.85 0.86 4.76; H30 2.83 1.34 4.68; H31 1.98 -0.06 5.34; H32 1.19 1.53 5.33; C33 1.26 0.54 3.42; N34 1.41 -0.67 2.80; C35 2.49 -1.46 2.88; H36 3.30 -1.18 1.31; C37 2.24 -2.92 2.66; H38 1.42 -3.07 1.93; H39 3.13 -3.46 2.32; H40 1.91 -3.37 3.62; C41 3.76 -1.12 3.63; H42 4.05 -0.07 3.49; H43 4.58 -1.75 3.27; H44 3.64 -1.32 4.71; N45 0.42 1.30 2.75; C46 0.14 2.70 3.11; H47 -0.53 3.05 2.30; C48 -0.62 2.92 4.43; H49 -1.24 2.05 4.69; H50 -1.29 3.79 4.33; H51 0.06 3.13 5.27; C52 1.40 3.56 3.02; H53 2.08 3.37 3.86; H54 1.93 3.35 2.07; H55 1.14 4.63 3.02; Co(s) 0.20 -1.60 -0.94; Si(s) -0.87 0.65 -0.81; Si(s) 1.82 0.01 -0.10; Co(s) -2.29 -0.95 0.06; Co(s) 0.75 2.16 -0.14; Si(s) -1.33 -3.14 0.05; Co(s) 3.90 -1.02 -0.14; H(l) 6.03 -2.71 2.22; H(l) -5.76 2.04 1.63; H(l) -3.71 -7.16 2.33"}}, "notes": ["Each method takes the free molecule at its own lowest spin, with 1 unpaired electron in rev-vdW-DF2, but 3 in r²SCAN+rVV10 and 3 in RPBE. On the surface they all began from rev-vdW-DF2's spin, so one that favours another may bind it too weakly, by up to several tenths of an eV.", "The two faces' tops are bound in unlike ways, so their difference includes a change of path.", "In RPBE the reactant lies above the free molecule at this structure, so barriers and rates from that state mean little there."], "doubts": ["Some of these results are doubtful; see the notes after them."], "notes_on_the_results": {"doubts": ["Co(iPr-amd)2* has a moment, but r²SCAN+rVV10 would make the whole slab a magnet. So that method ran without spin, and its energy includes rev-vdW-DF2's change with spin, of -0.07 eV.", "Co(iPr-amd)2* is 0.15 eV higher in rev-vdW-DF2 in the lowest pose found with no bond past the usual limit.", "Co(iPr-amd)2* on the clean face has a moment, but r²SCAN+rVV10 would make the whole slab a magnet. So that method ran without spin, and its energy includes rev-vdW-DF2's change with spin, of -0.08 eV.", "The top has a moment, but r²SCAN+rVV10 would make the whole slab a magnet. So that method ran without spin, and its energy includes rev-vdW-DF2's change with spin, of -0.03 eV.", "The clean face's top has a moment, but r²SCAN+rVV10 would make the whole slab a magnet. So that method ran without spin, and its energy includes rev-vdW-DF2's change with spin, of -0.00 eV."]}, "run_times": ["a search for a fragment's layers with the learned potential PET-MAD (224 atoms): 8,632 s on 16 vCPUs (AMD EPYC).", "anneals by molecular dynamics, and relaxations with a learned potential, and not DFT (144 atoms): 130 s on one shared H100.", "relaxations with a learned potential, and not DFT (144 atoms): 1 s on one shared H100.", "rev-vdW-DF2 relaxation of a slab in our DFT code, 4 runs (144 atoms): 135 to 319 s each on 16 vCPUs (Intel Xeon).", "rev-vdW-DF2 single point on a slab in our DFT code, with a search for lower electronic states, 5 runs (144 to 199 atoms): 93 to 4,348 s each on 16 vCPUs (AMD EPYC, Intel Xeon).", "a search for a fragment's poses with the learned potential PET-MAD (183 atoms): 3,096 s on 16 vCPUs (AMD EPYC).", "a search for a step's saddles with the learned potential PET-MAD, 3 runs (183 to 199 atoms): 3,241 to 5,534 s each on 16 vCPUs (AMD EPYC, Intel Xeon).", "a search for a fragment's poses among spectators with the learned potential PET-MAD (199 atoms): 4,284 s on 16 vCPUs (Intel Xeon).", "rev-vdW-DF2 search for a saddle and its ends in our DFT code, with the learned potential PET-MAD choosing the steps, 3 runs (199 atoms): 3,035 to 40,920 s each on 16 vCPUs (Intel Xeon, Intel Xeon Platinum 8259CL).", "r²SCAN+rVV10 single point on a slab in our DFT code, with a search for lower electronic states, 2 runs (144 to 199 atoms): 265 to 1,149 s each on 16 vCPUs (AMD EPYC, Intel Xeon).", "optB88-vdW single point on a slab in our DFT code, with a search for lower electronic states, 2 runs (144 to 199 atoms): 128 to 794 s each on 16 vCPUs (AMD EPYC, Intel Xeon).", "RPBE single point on a slab in our DFT code, with a search for lower electronic states, 2 runs (144 to 199 atoms): 58 to 2,678 s each on 16 vCPUs (Intel Xeon).", "rev-vdW-DF2 force constants of an adsorbate by finite differences in our DFT code, 10 runs (199 atoms): 1,961 to 8,500 s each on 16 vCPUs (AMD EPYC, Intel Xeon)."]}